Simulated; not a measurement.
{"formula": "C2H8CdCl3N", "space_group": "P2_1/c", "property": "effective masses", "method": {"name": "r²SCAN+rVV10 without spin–orbit coupling or phonons, as the bare bands' conductivity masses, averaged over each edge's carriers at 300 K", "program": "The DFT code and BoltzTraP2 26.3.1", "known_error": "We have no test on bands as narrow as its holes', whose masses depend strongly on the functional, and whose real carriers often hop as small polarons, while in our tests the electrons' masses of 12 semiconductors were 8% off HSE06's."}, "notes": ["A carrier's mass is the harmonic mean over directions.", "The distance to the next band is the least at one k-point, among the states within 0.1 eV of the edge.", "Values are capped at 50 mₑ. A heavier mass is only rough, and the interpolation's noise can make it far too light.", "The remaining notes are on the crystal's structure and ground state.", "The gap in r²SCAN+rVV10 is typically 20 to 30% too narrow, by our tests."], "caution": "Some of these results are doubtful; see the notes after them.", "values": {"electron_mass_mₑ": 0.96, "electron_masses_by_direction_mₑ": {"along b": 0.76, "at 17° from [10−1]": 0.97, "at 4° from [101]": 1.3}, "electron_density_of_states_mass_mₑ": 0.94, "effective_density_of_conduction_states_at_300_K_per_cm3": 2.3e+19, "conduction_bottom_at": "Γ", "distance_to_the_next_conduction_band_eV": 0.33, "hole_mass_mₑ": 7.5, "hole_masses_by_direction_mₑ": {"along b": 4.8, "along c": 5.2, "normal to the bc plane": "over 50"}, "hole_density_of_states_mass_mₑ": 7.5, "effective_density_of_valence_states_at_300_K_per_cm3": 5.1e+20, "valence_top_at": "Γ", "distance_to_the_next_valence_band_eV": 0.0}, "structure": {"cell": {"a": 8.474, "b": 13.033, "c": 6.676, "beta": 98.38}, "sites": [["N", "4e", 0.2227, 0.0567, 0.1819], ["H", "4e", 0.1133, 0.035, 0.4412], ["H", "4e", 0.1183, 0.0769, 0.0921], ["H", "4e", 0.1895, 0.1606, 0.412], ["H", "4e", 0.2368, 0.5211, 0.6659], ["H", "4e", 0.3232, 0.0568, 0.4879], ["H", "4e", 0.3435, 0.1926, 0.129], ["H", "4e", 0.3569, 0.0925, 0.9494], ["H", "4e", 0.4683, 0.0847, 0.1979], ["Cd", "4e", 0.2003, 0.7414, 0.0234], ["C", "4e", 0.2114, 0.0789, 0.3973], ["C", "4e", 0.3577, 0.1105, 0.1085], ["Cl", "4e", 0.0126, 0.1677, 0.7789], ["Cl", "4e", 0.1949, 0.5963, 0.2878], ["Cl", "4e", 0.4035, 0.6615, 0.8088]], "relaxed_in": "r²SCAN+rVV10", "starting_structure": "a calculated one from the Materials Project"}, "ground_state": {"method": "r²SCAN+rVV10", "program": "dft", "energy_above_hull_meV_per_atom": 62, "magnetic_order": "none"}, "notes_on_the_results": {"notes": ["Holes, whose edge lies at Γ: 4.80 mₑ along b, 5.24 along c and 470 normal to the bc plane, with a harmonic mean of 7.47. Their density-of-states mass, with all bands and valleys, is 7.48 mₑ. At the edge's own wavevector, the next band lies 0.13 eV lower. Among the states within 0.1 eV of the edge, that vertical distance falls to zero.", "A check of the slopes at some points suggests that the interpolation makes the holes about 8% too heavy."]}, "run_times": {"this_property": ["r²SCAN+rVV10 single point with band energies, 6 runs (60 atoms, 20 k-points): from 20 s (bands at 32 k-points) to 65 s (bands at 320 k-points) on 16 vCPUs (AMD EPYC), summing to 4.4 min.", "BoltzTraP2, band interpolation and Boltzmann transport (60 atoms, 14 bands, 507 irreducible k-points): 19 s on 4 vCPUs (AMD EPYC).", "Together these used 71 vCPU-minutes."]}}